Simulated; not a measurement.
{"formula": "Na3Tl2RuO6", "space_group": "C2/m", "property": "relaxed structure and formation energy", "method": {"name": "r²SCAN", "program": "our DFT code", "known_error": "On oxides and halides in our tests, it missed measured formation enthalpies by 0.07 eV per atom and volumes by 1% on average. Its competing phases and elements may have used any of our builds. Put on one zero, their energies agreed within 0.13 meV per atom in nine of ten, but about one magnetic run in fifty ended in another state."}, "notes": ["A learned potential took the relaxation's first steps, and DFT finished it. No distortion of lower symmetry was looked for, except any that an order of spins or orbitals brings, so the crystal may be unstable against one.", "The values with spin–orbit coupling rest on a further run, with no atom moved and the spins started along c. All the others leave it out. In our tests on six compounds, our DFT code and VASP differed by 0.01 eV per atom on average in the coupling's effect on the formation energy.", "The hull is built from a list of measured and predicted phases of these elements, in the same method. Most of those were relaxed by a learned potential and then loosely by DFT, which in a few left the potential's cell as it was.", "In our tests the cohesive energies of 22 transition metals missed by 0.4 eV per atom on average, and a compound carries its elements' errors in proportion.", "Without spin–orbit coupling, which lowers free atoms of Tl, Pb, Bi and Po, the cohesive energy is too high.", "The states at the Fermi level are averaged over about 0.1 eV.", "A label such as Na1 counts that element's sites, in the structure's order.", "The formation energy is relative to bcc Na, hcp Tl, hcp Ru and O₂ molecules.", "Our list of phases has no other structure of this formula, so none was compared.", "Without a U, r²SCAN can turn an insulating oxide or halide with moments into a metal.", "The magnetic orders were compared without spin–orbit coupling, which is strong on Ru, and can change which is lowest.", "r²SCAN can give a metal moments that are too large, or that the real one lacks, and can choose the wrong order."], "values": {"formation_energy_eV_per_atom": -1.275, "energy_above_hull_meV_per_atom": 43, "cohesive_energy_eV_per_atom": 3.84, "band_gap_eV": 0.0, "states_at_fermi_level_per_eV_per_atom": 0.21, "unenhanced_sommerfeld_coefficient_mJ_per_K2_per_mol_of_atoms": 0.51, "density_g_per_cm3": 7.17, "volume_Å3_per_atom": 13.03, "magnetic_order": "ferromagnetic", "kind_of_order_is_decided_in_this_method": true, "net_moment_μB_per_formula_unit": 1.06, "formation_energy_with_spin_orbit_eV_per_atom": -1.259, "band_gap_with_spin_orbit_eV": 0.0, "states_at_fermi_level_with_spin_orbit_per_eV_per_atom": 0.21, "dimensions_of_bonding": 3, "is_polar": false, "nearest_neighbours_Å": {"Ru–O": 2.0, "Na–O": 2.35, "Tl–O": 2.37}, "neighbours": {"Na1": "6 O (4 at 2.36 and 2 at 2.73 Å) [NaO₆ octahedron, uneven bonds, angles 76 to 104°]", "Na2": "6 O (2 at 2.35, 2 at 2.36 and 2 at 2.72 Å) [NaO₆ octahedron, uneven bonds, angles 75 to 99°]", "Tl": "6 O (4 at 2.37 and 2 at 2.41 Å) [TlO₆ octahedron, angles 72 to 100°]", "Ru": "6 O (2 at 2.00 and 4 at 2.02 Å) [RuO₆ octahedron]", "O1": "1 Ru at 2.00 Å, 3 Na (2 at 2.35 and 1 at 2.73 Å) and 2 Tl at 2.37 Å", "O2": "1 Ru at 2.02 Å, 3 Na (2 at 2.36 and 1 at 2.72 Å) and 2 Tl at 2.37 and 2.41 Å"}, "shortest_distances_of_other_pairs_Å": {"Na–Na": 3.25, "Na–Ru": 3.26, "Na–Tl": 3.27, "Tl–Ru": 3.36, "Tl–Tl": 3.37}, "lowest_mixture_of_other_formulas": [{"formula": "Na3RuO4", "space_group": "C2/m", "share_of_atoms": 0.524, "formation_energy_eV_per_atom": -1.598, "structure_is_from": "the Materials Project"}, {"formula": "NaTlO2", "space_group": "R-3m", "share_of_atoms": 0.214, "formation_energy_eV_per_atom": -1.212, "structure_is_from": "the Materials Project"}, {"formula": "Tl4O3", "space_group": "P2_1/m", "share_of_atoms": 0.167, "formation_energy_eV_per_atom": -0.727, "structure_is_from": "the Materials Project"}, {"formula": "Tl3Ru3O10", "space_group": "I4_1/amd", "share_of_atoms": 0.095, "formation_energy_eV_per_atom": -1.059, "structure_is_by_analogy": true}], "energy_above_that_mixture_meV_per_atom": 43}, "structure": {"cell": {"a": 5.847, "b": 10.108, "c": 5.653, "beta": 110.67}, "sites": [["Na", "2a", 0, 0, 0], ["Na", "4g", 0, 0.3394, 0], ["Tl", "4h", 0, 0.1676, 0.5], ["Ru", "2d", 0, 0.5, 0.5], ["O", "4i", 0.2836, 0, 0.7055], ["O", "8j", 0.2134, 0.357, 0.716]], "relaxed_in": "r²SCAN", "before_relaxation": {"source": "a calculated one from the Alexandria database", "space_group": "C2/m", "cell": {"a": 5.948, "b": 10.301, "c": 5.746, "beta": 110.59}, "sites": [["Na", "2a", 0, 0, 0], ["Na", "4g", 0, 0.3418, 0], ["Tl", "4h", 0, 0.1678, 0.5], ["Ru", "2d", 0, 0.5, 0.5], ["O", "4i", 0.2856, 0, 0.7039], ["O", "8j", 0.211, 0.3589, 0.7149]]}}, "notes_on_the_results": {"notes": ["Through its 6 O, each Na shares edges with 6 Na, 4 Tl and 2 Ru, and corners with 4 Tl and 2 Ru. Through its 6 O, Tl shares edges with 6 Na, 3 Tl and 3 Ru, and corners with 6 Na. Through its 6 O, Ru shares edges with 6 Na and 6 Tl, and corners with 6 Na.", "It has no gap, as the valence and conduction bands overlap, by at least 0.45 eV.", "With spin–orbit coupling it has no gap, as the valence and conduction bands, of both spins together, overlap by at least 0.29 eV. Without it there is none, as they overlap by at least 0.39 eV. The two overlaps come from different k-points, so a change in them needn't all be the coupling's."]}, "run_times": {"relaxation_and_ground_state": ["The learned potential PET-MAD, first guess at the structure, which DFT may not use (12 atoms): 9 s on 4 vCPUs (AMD EPYC).", "Our DFT code, r²SCAN single point, 7 runs (12 atoms): from 14 s (5×5×5 k-mesh, light settings) to 31 s (4×4×4 k-mesh, spin-polarised) on 4 vCPUs (Intel Xeon), summing to 2.7 min.", "Our DFT code, r²SCAN single point, 9 runs (spin-polarised): from 6 s (24 atoms, 75 k-points, light settings) to 32 s (24 atoms, 300 k-points) on 16 vCPUs, summing to 2.4 min.", "Our DFT code, r²SCAN relaxation (12 atoms, 294 k-points, spin-polarised, 7 steps): 33 s on 16 vCPUs (Intel Xeon).", "Our DFT code, r²SCAN single point with band energies, 3 runs (12 atoms, 600 k-points, spin-polarised): from 25 s (bands at 1 k-point) to 48 s (bands at 432 k-points) on 16 vCPUs (Intel Xeon), summing to 1.9 min.", "Our DFT code, r²SCAN single point with density of states (12 atoms, 5×5×5 k-mesh, 10×10×10 k-mesh for the density of states, spin-polarised): 18 s on 16 vCPUs (Intel Xeon).", "Our DFT code, r²SCAN+SOC single point with density of states (12 atoms, 5×5×5 k-mesh, 10×10×10 k-mesh for the density of states): 71 s on 16 vCPUs (Intel Xeon).", "Our DFT code, r²SCAN+SOC single point with band energies (12 atoms, 5×5×5 k-mesh, bands at 15 k-points): 23 s on 16 vCPUs (Intel Xeon).", "Together these used 2.0 vCPU-hours."]}}